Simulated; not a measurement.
{"series": "The resistance that guests add to the Σ3 (112)[1-10] symmetric tilt boundary of W (bcc)", "what_changes": "the guest", "about": "These values are gathered from the members' own records, and the series may have further members that aren't given here. A pair of members is compared in the methods that have both. The methods disagree on it if two put it in opposite orders, each by more than any stated margin, and it's otherwise too close to tell if one is within that margin. Signs are counted likewise. A percentage is null where the mean size is within the margin. Agreement between methods doesn't show that they're right.", "quantities": [{"quantity": "the added specific resistance at 1.36 guests per nm², in fΩ m²", "methods_and_checks": ["Landauer transmission from plane-wave DFT, in r²SCAN, PBEsol, LAK (the meta-GGA of Lebeda, Aschebrock and Kümmel) and PBEsol+SOC (with spin–orbit coupling), across one flat, ordered boundary that r²SCAN relaxed from potentials' proposals. The resistance leaves out the perfect crystals' ballistic one. We found no usable measurement of what a known amount of an impurity adds to a boundary's resistance. On elemental metals' clean boundaries this method missed its lab check, as in earlier studies, since real polycrystals resisted up to several times as much. The guests are an ordered array, relaxed from the lowest site that a dilute search found."], "members": [{"member": "Ag", "note": "The clean boundary has 0.995 fΩ m² in r²SCAN. The methods differ by more than twofold on what the guest adds, so its size is unsettled. In r²SCAN and PBEsol and LAK and PBEsol+SOC this cell or the clean one lacks the second, refined self-consistent run, so their difference is less sure. In the transmission's longer slab r²SCAN leaves a force of 0.12 eV/Å on a relaxed atom.", "r²SCAN": 0.164, "PBEsol": 0.117, "LAK": 0.27, "PBEsol+SOC": 0.09}, {"member": "Al", "note": "The clean boundary has 0.996 fΩ m² in r²SCAN. The methods differ by more than twofold on what the guest adds, so its size is unsettled. In r²SCAN and PBEsol and LAK and PBEsol+SOC this cell or the clean one lacks the second, refined self-consistent run, so their difference is less sure. In the transmission's longer slab r²SCAN leaves a force of 0.13 eV/Å on a relaxed atom.", "r²SCAN": 0.186, "PBEsol": 0.147, "LAK": 0.27, "PBEsol+SOC": 0.1}, {"member": "B", "note": "The clean boundary has 0.996 fΩ m² in r²SCAN. In r²SCAN and PBEsol and LAK and PBEsol+SOC this cell or the clean one lacks the second, refined self-consistent run, so their difference is less sure. In the transmission's longer slab r²SCAN leaves a force of 0.11 eV/Å on a relaxed atom.", "r²SCAN": 0.016, "PBEsol": -0.003, "LAK": 0.02, "PBEsol+SOC": -0.03}, {"member": "C", "note": "The clean boundary has 0.995 fΩ m² in r²SCAN. In r²SCAN and PBEsol and LAK and PBEsol+SOC this cell or the clean one lacks the second, refined self-consistent run, so their difference is less sure. In the transmission's longer slab r²SCAN leaves a force of 0.11 eV/Å on a relaxed atom.", "r²SCAN": 0.024, "PBEsol": -0.002, "LAK": 0.03, "PBEsol+SOC": -0.02}, {"member": "Cl", "note": "The clean boundary has 0.995 fΩ m² in r²SCAN. In r²SCAN and PBEsol and LAK and PBEsol+SOC this cell or the clean one lacks the second, refined self-consistent run, so their difference is less sure. In the transmission's longer slab r²SCAN leaves a force of 0.12 eV/Å on a relaxed atom.", "r²SCAN": 0.275, "PBEsol": 0.206, "LAK": 0.38, "PBEsol+SOC": 0.23}, {"member": "Cu", "note": "The clean boundary has 0.995 fΩ m² in r²SCAN. The methods differ by more than twofold on what the guest adds, so its size is unsettled. In r²SCAN and PBEsol and LAK and PBEsol+SOC this cell or the clean one lacks the second, refined self-consistent run, so their difference is less sure. In the transmission's longer slab r²SCAN leaves a force of 0.12 eV/Å on a relaxed atom.", "r²SCAN": 0.143, "PBEsol": 0.099, "LAK": 0.24, "PBEsol+SOC": 0.08}, {"member": "F", "note": "The clean boundary has 0.995 fΩ m² in r²SCAN. In r²SCAN and PBEsol and LAK and PBEsol+SOC this cell or the clean one lacks the second, refined self-consistent run, so their difference is less sure. In the transmission's longer slab r²SCAN leaves a force of 0.12 eV/Å on a relaxed atom.", "r²SCAN": 0.249, "PBEsol": 0.2, "LAK": 0.33, "PBEsol+SOC": 0.22}, {"member": "H", "note": "The clean boundary has 0.995 fΩ m² in r²SCAN. In r²SCAN and PBEsol and LAK and PBEsol+SOC this cell or the clean one lacks the second, refined self-consistent run, so their difference is less sure. In the transmission's longer slab r²SCAN leaves a force of 0.10 eV/Å on a relaxed atom.", "r²SCAN": -0.011, "PBEsol": -0.009, "LAK": -0.02, "PBEsol+SOC": -0.01}, {"member": "Mg", "note": "The clean boundary has 0.996 fΩ m² in r²SCAN. The methods differ by more than twofold on what the guest adds, so its size is unsettled. In r²SCAN and PBEsol and LAK and PBEsol+SOC this cell or the clean one lacks the second, refined self-consistent run, so their difference is less sure. In the transmission's longer slab r²SCAN leaves a force of 0.12 eV/Å on a relaxed atom.", "r²SCAN": 0.205, "PBEsol": 0.159, "LAK": 0.33, "PBEsol+SOC": 0.1}, {"member": "Mo", "note": "The clean boundary has 0.995 fΩ m² in r²SCAN. In r²SCAN and PBEsol and LAK and PBEsol+SOC this cell or the clean one lacks the second, refined self-consistent run, so their difference is less sure. In the transmission's longer slab r²SCAN leaves a force of 0.11 eV/Å on a relaxed atom.", "r²SCAN": -0.008, "PBEsol": -0.001, "LAK": -0.02, "PBEsol+SOC": -0.02}, {"member": "N", "note": "The clean boundary has 0.995 fΩ m² in r²SCAN. The methods differ by more than twofold on what the guest adds, so its size is unsettled. In r²SCAN and PBEsol and LAK and PBEsol+SOC this cell or the clean one lacks the second, refined self-consistent run, so their difference is less sure. In the transmission's longer slab r²SCAN leaves a force of 0.12 eV/Å on a relaxed atom.", "r²SCAN": 0.059, "PBEsol": 0.027, "LAK": 0.06, "PBEsol+SOC": -0.01}, {"member": "O", "note": "The clean boundary has 0.995 fΩ m² in r²SCAN. The methods differ by more than twofold on what the guest adds, so its size is unsettled. In r²SCAN and PBEsol and LAK and PBEsol+SOC this cell or the clean one lacks the second, refined self-consistent run, so their difference is less sure. In the transmission's longer slab r²SCAN leaves a force of 0.14 eV/Å on a relaxed atom.", "r²SCAN": 0.104, "PBEsol": 0.074, "LAK": 0.14, "PBEsol+SOC": 0.05}, {"member": "P", "note": "The clean boundary has 0.996 fΩ m² in r²SCAN. The methods differ by more than twofold on what the guest adds, so its size is unsettled. In r²SCAN and PBEsol and LAK and PBEsol+SOC this cell or the clean one lacks the second, refined self-consistent run, so their difference is less sure. In the transmission's longer slab r²SCAN leaves a force of 0.11 eV/Å on a relaxed atom.", "r²SCAN": 0.214, "PBEsol": 0.167, "LAK": 0.27, "PBEsol+SOC": 0.14}, {"member": "Ru", "note": "The clean boundary has 0.995 fΩ m² in r²SCAN. The methods differ by more than twofold on what the guest adds, so its size is unsettled. In r²SCAN and PBEsol and LAK and PBEsol+SOC this cell or the clean one lacks the second, refined self-consistent run, so their difference is less sure. In the transmission's longer slab r²SCAN leaves a force of 0.11 eV/Å on a relaxed atom.", "r²SCAN": 0.014, "PBEsol": 0.001, "LAK": 0.04, "PBEsol+SOC": -0.03}, {"member": "S", "note": "The clean boundary has 0.996 fΩ m² in r²SCAN. The methods differ by more than twofold on what the guest adds, so its size is unsettled. In r²SCAN and PBEsol and LAK and PBEsol+SOC this cell or the clean one lacks the second, refined self-consistent run, so their difference is less sure. In the transmission's longer slab r²SCAN leaves a force of 0.12 eV/Å on a relaxed atom.", "r²SCAN": 0.176, "PBEsol": 0.136, "LAK": 0.22, "PBEsol+SOC": 0.1}, {"member": "Si", "note": "The clean boundary has 0.996 fΩ m² in r²SCAN. The methods differ by more than twofold on what the guest adds, so its size is unsettled. In r²SCAN and PBEsol and LAK and PBEsol+SOC this cell or the clean one lacks the second, refined self-consistent run, so their difference is less sure. In the transmission's longer slab r²SCAN leaves a force of 0.11 eV/Å on a relaxed atom.", "r²SCAN": 0.185, "PBEsol": 0.149, "LAK": 0.24, "PBEsol+SOC": 0.12}, {"member": "Sn", "note": "The clean boundary has 0.996 fΩ m² in r²SCAN. The methods differ by more than twofold on what the guest adds, so its size is unsettled. In r²SCAN and PBEsol and LAK and PBEsol+SOC this cell or the clean one lacks the second, refined self-consistent run, so their difference is less sure. In the transmission's longer slab r²SCAN leaves a force of 0.11 eV/Å on a relaxed atom.", "r²SCAN": 0.252, "PBEsol": 0.204, "LAK": 0.33, "PBEsol+SOC": 0.17}, {"member": "Ta", "note": "The clean boundary has 0.996 fΩ m² in r²SCAN. In r²SCAN the guest hardly binds to this boundary, if at all, so it wouldn't gather there. Its site lies 0.0 Å from the plane. In r²SCAN and PBEsol and LAK and PBEsol+SOC this cell or the clean one lacks the second, refined self-consistent run, so their difference is less sure. In the transmission's longer slab r²SCAN leaves a force of 0.11 eV/Å on a relaxed atom.", "r²SCAN": 0.035, "PBEsol": 0.034, "LAK": 0.06, "PBEsol+SOC": 0.04}, {"member": "Ti", "note": "The clean boundary has 0.995 fΩ m² in r²SCAN. In r²SCAN the guest hardly binds to this boundary, if at all, so it wouldn't gather there. Its site lies 0.0 Å from the plane. The methods differ by more than twofold on what the guest adds, so its size is unsettled. In r²SCAN and PBEsol and LAK and PBEsol+SOC this cell or the clean one lacks the second, refined self-consistent run, so their difference is less sure. In the transmission's longer slab r²SCAN leaves a force of 0.11 eV/Å on a relaxed atom.", "r²SCAN": 0.087, "PBEsol": 0.074, "LAK": 0.14, "PBEsol+SOC": 0.07}, {"member": "Zn", "note": "The clean boundary has 0.995 fΩ m² in r²SCAN. The methods differ by more than twofold on what the guest adds, so its size is unsettled. In r²SCAN and PBEsol and LAK and PBEsol+SOC this cell or the clean one lacks the second, refined self-consistent run, so their difference is less sure. In the transmission's longer slab r²SCAN leaves a force of 0.12 eV/Å on a relaxed atom.", "r²SCAN": 0.174, "PBEsol": 0.128, "LAK": 0.28, "PBEsol+SOC": 0.08}], "agreement": {"margin": 0.03, "all methods": {"on_each_member's_sign": {"agree": 14, "disagree": 0, "too_close_to_tell": 6}, "on_each_pair's_order": {"agree": 126, "disagree": 2, "too_close_to_tell": 62}}, "PBEsol against r²SCAN": {"on_each_member's_sign": {"agree": 14, "disagree": 0, "too_close_to_tell": 6}, "on_each_pair's_order": {"agree": 147, "disagree": 0, "too_close_to_tell": 43}, "mean_difference": -0.0318, "mean_absolute_difference_as_percent_of_the_mean_size": 25.3, "mean_absolute_difference_in_changes_between_members_as_percent_of_their_mean_size": 20.7}, "LAK against r²SCAN": {"on_each_member's_sign": {"agree": 15, "disagree": 0, "too_close_to_tell": 5}, "on_each_pair's_order": {"agree": 146, "disagree": 0, "too_close_to_tell": 44}, "mean_difference": 0.0534, "mean_absolute_difference_as_percent_of_the_mean_size": 43.0, "mean_absolute_difference_in_changes_between_members_as_percent_of_their_mean_size": 46.1}, "PBEsol+SOC against r²SCAN": {"on_each_member's_sign": {"agree": 14, "disagree": 0, "too_close_to_tell": 6}, "on_each_pair's_order": {"agree": 132, "disagree": 0, "too_close_to_tell": 58}, "mean_difference": -0.0536, "mean_absolute_difference_as_percent_of_the_mean_size": 42.0, "mean_absolute_difference_in_changes_between_members_as_percent_of_their_mean_size": 32.8}}}, {"quantity": "the added specific resistance at 2.71 guests per nm², in fΩ m²", "methods_and_checks": ["Landauer transmission from plane-wave DFT, in r²SCAN, PBEsol, LAK (the meta-GGA of Lebeda, Aschebrock and Kümmel) and PBEsol+SOC (with spin–orbit coupling), across one flat, ordered boundary that r²SCAN relaxed from potentials' proposals. The resistance leaves out the perfect crystals' ballistic one. We found no usable measurement of what a known amount of an impurity adds to a boundary's resistance. On elemental metals' clean boundaries this method missed its lab check, as in earlier studies, since real polycrystals resisted up to several times as much. The guests are an ordered array, relaxed from the lowest site that a dilute search found."], "members": [{"member": "Ag", "note": "The clean boundary has 0.995 fΩ m² in r²SCAN. In r²SCAN and PBEsol and LAK and PBEsol+SOC this cell or the clean one lacks the second, refined self-consistent run, so their difference is less sure. In the transmission's longer slab r²SCAN leaves a force of 0.11 eV/Å on a relaxed atom.", "r²SCAN": 0.33, "PBEsol": 0.265, "LAK": 0.54, "PBEsol+SOC": 0.31}, {"member": "Al", "note": "The clean boundary has 0.996 fΩ m² in r²SCAN. In r²SCAN and PBEsol and LAK and PBEsol+SOC this cell or the clean one lacks the second, refined self-consistent run, so their difference is less sure. In the transmission's longer slab r²SCAN leaves a force of 0.12 eV/Å on a relaxed atom.", "r²SCAN": 0.481, "PBEsol": 0.377, "LAK": 0.71, "PBEsol+SOC": 0.4}, {"member": "B", "note": "The clean boundary has 0.996 fΩ m² in r²SCAN. In r²SCAN and PBEsol and LAK and PBEsol+SOC this cell or the clean one lacks the second, refined self-consistent run, so their difference is less sure. In the transmission's longer slab r²SCAN leaves a force of 0.11 eV/Å on a relaxed atom.", "r²SCAN": 0.239, "PBEsol": 0.164, "LAK": 0.3, "PBEsol+SOC": 0.17}, {"member": "C", "note": "The clean boundary has 0.995 fΩ m² in r²SCAN. In r²SCAN and PBEsol and LAK and PBEsol+SOC this cell or the clean one lacks the second, refined self-consistent run, so their difference is less sure. In the transmission's longer slab r²SCAN leaves a force of 0.11 eV/Å on a relaxed atom.", "r²SCAN": 0.23, "PBEsol": 0.164, "LAK": 0.28, "PBEsol+SOC": 0.17}, {"member": "Cl", "note": "The clean boundary has 0.995 fΩ m² in r²SCAN. In r²SCAN and PBEsol and LAK and PBEsol+SOC this cell or the clean one lacks the second, refined self-consistent run, so their difference is less sure. In the transmission's longer slab r²SCAN leaves a force of 0.10 eV/Å on a relaxed atom.", "r²SCAN": 0.494, "PBEsol": 0.439, "LAK": 0.61, "PBEsol+SOC": 0.48}, {"member": "Cu", "note": "The clean boundary has 0.995 fΩ m² in r²SCAN. In r²SCAN and PBEsol and LAK and PBEsol+SOC this cell or the clean one lacks the second, refined self-consistent run, so their difference is less sure. In the transmission's longer slab r²SCAN leaves a force of 0.11 eV/Å on a relaxed atom.", "r²SCAN": 0.268, "PBEsol": 0.213, "LAK": 0.44, "PBEsol+SOC": 0.24}, {"member": "F", "note": "The clean boundary has 0.995 fΩ m² in r²SCAN. In r²SCAN and PBEsol and LAK and PBEsol+SOC this cell or the clean one lacks the second, refined self-consistent run, so their difference is less sure. In the transmission's longer slab r²SCAN leaves a force of 0.11 eV/Å on a relaxed atom.", "r²SCAN": 0.479, "PBEsol": 0.407, "LAK": 0.59, "PBEsol+SOC": 0.46}, {"member": "H", "note": "The clean boundary has 0.995 fΩ m² in r²SCAN. In r²SCAN and PBEsol and LAK and PBEsol+SOC this cell or the clean one lacks the second, refined self-consistent run, so their difference is less sure.", "r²SCAN": -0.008, "PBEsol": -0.008, "LAK": -0.02, "PBEsol+SOC": 0.02}, {"member": "Mg", "note": "The clean boundary has 0.996 fΩ m² in r²SCAN. The methods differ by more than twofold on what the guest adds, so its size is unsettled. In r²SCAN and PBEsol and LAK and PBEsol+SOC this cell or the clean one lacks the second, refined self-consistent run, so their difference is less sure. In the transmission's longer slab r²SCAN leaves a force of 0.11 eV/Å on a relaxed atom.", "r²SCAN": 0.448, "PBEsol": 0.356, "LAK": 0.73, "PBEsol+SOC": 0.37}, {"member": "Mo", "note": "The clean boundary has 0.995 fΩ m² in r²SCAN. In r²SCAN and PBEsol and LAK and PBEsol+SOC this cell or the clean one lacks the second, refined self-consistent run, so their difference is less sure.", "r²SCAN": -0.005, "PBEsol": -0.003, "LAK": 0.0, "PBEsol+SOC": -0.02}, {"member": "N", "note": "The clean boundary has 0.995 fΩ m² in r²SCAN. In r²SCAN and PBEsol and LAK and PBEsol+SOC this cell or the clean one lacks the second, refined self-consistent run, so their difference is less sure. In the transmission's longer slab r²SCAN leaves a force of 0.10 eV/Å on a relaxed atom.", "r²SCAN": 0.172, "PBEsol": 0.131, "LAK": 0.19, "PBEsol+SOC": 0.13}, {"member": "O", "note": "The clean boundary has 0.995 fΩ m² in r²SCAN. In r²SCAN and PBEsol and LAK and PBEsol+SOC this cell or the clean one lacks the second, refined self-consistent run, so their difference is less sure. In the transmission's longer slab r²SCAN leaves a force of 0.12 eV/Å on a relaxed atom.", "r²SCAN": 0.21, "PBEsol": 0.189, "LAK": 0.2, "PBEsol+SOC": 0.18}, {"member": "P", "note": "The clean boundary has 0.996 fΩ m² in r²SCAN. In r²SCAN and PBEsol and LAK and PBEsol+SOC this cell or the clean one lacks the second, refined self-consistent run, so their difference is less sure. In the transmission's longer slab r²SCAN leaves a force of 0.11 eV/Å on a relaxed atom.", "r²SCAN": 0.429, "PBEsol": 0.359, "LAK": 0.48, "PBEsol+SOC": 0.41}, {"member": "Ru", "note": "The clean boundary has 0.995 fΩ m² in r²SCAN. The methods differ by more than twofold on what the guest adds, so its size is unsettled. In r²SCAN and PBEsol and LAK and PBEsol+SOC this cell or the clean one lacks the second, refined self-consistent run, so their difference is less sure. In the transmission's longer slab r²SCAN leaves a force of 0.11 eV/Å on a relaxed atom.", "r²SCAN": 0.084, "PBEsol": 0.045, "LAK": 0.18, "PBEsol+SOC": 0.04}, {"member": "S", "note": "The clean boundary has 0.996 fΩ m² in r²SCAN. In r²SCAN and PBEsol and LAK and PBEsol+SOC this cell or the clean one lacks the second, refined self-consistent run, so their difference is less sure. In the transmission's longer slab r²SCAN leaves a force of 0.10 eV/Å on a relaxed atom.", "r²SCAN": 0.33, "PBEsol": 0.269, "LAK": 0.37, "PBEsol+SOC": 0.28}, {"member": "Si", "note": "The clean boundary has 0.996 fΩ m² in r²SCAN. In r²SCAN and PBEsol and LAK and PBEsol+SOC this cell or the clean one lacks the second, refined self-consistent run, so their difference is less sure. In the transmission's longer slab r²SCAN leaves a force of 0.12 eV/Å on a relaxed atom.", "r²SCAN": 0.509, "PBEsol": 0.409, "LAK": 0.63, "PBEsol+SOC": 0.48}, {"member": "Sn", "note": "The clean boundary has 0.996 fΩ m² in r²SCAN. In r²SCAN and PBEsol and LAK and PBEsol+SOC this cell or the clean one lacks the second, refined self-consistent run, so their difference is less sure. In the transmission's longer slab r²SCAN leaves a force of 0.12 eV/Å on a relaxed atom.", "r²SCAN": 0.611, "PBEsol": 0.495, "LAK": 0.76, "PBEsol+SOC": 0.57}, {"member": "Ta", "note": "The clean boundary has 0.996 fΩ m² in r²SCAN. In r²SCAN the guest hardly binds to this boundary, if at all, so it wouldn't gather there. Its site lies 0.0 Å from the plane. In r²SCAN and PBEsol and LAK and PBEsol+SOC this cell or the clean one lacks the second, refined self-consistent run, so their difference is less sure.", "r²SCAN": 0.07, "PBEsol": 0.061, "LAK": 0.13, "PBEsol+SOC": 0.09}, {"member": "Ti", "note": "The clean boundary has 0.995 fΩ m² in r²SCAN. In r²SCAN the guest hardly binds to this boundary, if at all, so it wouldn't gather there. Its site lies 0.0 Å from the plane. In r²SCAN and PBEsol and LAK and PBEsol+SOC this cell or the clean one lacks the second, refined self-consistent run, so their difference is less sure. In the transmission's longer slab r²SCAN leaves a force of 0.10 eV/Å on a relaxed atom.", "r²SCAN": 0.149, "PBEsol": 0.114, "LAK": 0.24, "PBEsol+SOC": 0.15}, {"member": "Zn", "note": "The clean boundary has 0.995 fΩ m² in r²SCAN. The methods differ by more than twofold on what the guest adds, so its size is unsettled. In r²SCAN and PBEsol and LAK and PBEsol+SOC this cell or the clean one lacks the second, refined self-consistent run, so their difference is less sure. In the transmission's longer slab r²SCAN leaves a force of 0.11 eV/Å on a relaxed atom.", "r²SCAN": 0.409, "PBEsol": 0.325, "LAK": 0.65, "PBEsol+SOC": 0.34}], "agreement": {"margin": 0.03, "all methods": {"on_each_member's_sign": {"agree": 18, "disagree": 0, "too_close_to_tell": 2}, "on_each_pair's_order": {"agree": 153, "disagree": 14, "too_close_to_tell": 23}}, "PBEsol against r²SCAN": {"on_each_member's_sign": {"agree": 18, "disagree": 0, "too_close_to_tell": 2}, "on_each_pair's_order": {"agree": 171, "disagree": 0, "too_close_to_tell": 19}, "mean_difference": -0.0579, "mean_absolute_difference_as_percent_of_the_mean_size": 19.5, "mean_absolute_difference_in_changes_between_members_as_percent_of_their_mean_size": 18.3}, "LAK against r²SCAN": {"on_each_member's_sign": {"agree": 18, "disagree": 0, "too_close_to_tell": 2}, "on_each_pair's_order": {"agree": 160, "disagree": 8, "too_close_to_tell": 22}, "mean_difference": 0.104, "mean_absolute_difference_as_percent_of_the_mean_size": 35.7, "mean_absolute_difference_in_changes_between_members_as_percent_of_their_mean_size": 46.4}, "PBEsol+SOC against r²SCAN": {"on_each_member's_sign": {"agree": 18, "disagree": 0, "too_close_to_tell": 2}, "on_each_pair's_order": {"agree": 166, "disagree": 0, "too_close_to_tell": 24}, "mean_difference": -0.033, "mean_absolute_difference_as_percent_of_the_mean_size": 12.7, "mean_absolute_difference_in_changes_between_members_as_percent_of_their_mean_size": 16.1}}}, {"quantity": "the added specific resistance at 8.13 guests per nm², in fΩ m²", "methods_and_checks": ["Landauer transmission from plane-wave DFT, in r²SCAN, PBEsol, LAK (the meta-GGA of Lebeda, Aschebrock and Kümmel) and PBEsol+SOC (with spin–orbit coupling), across one flat, ordered boundary that r²SCAN relaxed from potentials' proposals. The resistance leaves out the perfect crystals' ballistic one. We found no usable measurement of what a known amount of an impurity adds to a boundary's resistance. On elemental metals' clean boundaries this method missed its lab check, as in earlier studies, since real polycrystals resisted up to several times as much. The guests are an ordered array, relaxed from the lowest site that a dilute search found."], "members": [{"member": "Ag", "note": "The clean boundary has 0.995 fΩ m² in r²SCAN. From its start at the searched site the grains slid by 0.4 Å, and neighbours' distances changed by up to 0.2 Å. So the boundary has changed its form, and the added resistance includes that. In r²SCAN and PBEsol and LAK and PBEsol+SOC this cell or the clean one lacks the second, refined self-consistent run, so their difference is less sure. In the transmission's longer slab r²SCAN leaves a force of 0.10 eV/Å on a relaxed atom.", "r²SCAN": 0.488, "PBEsol": 0.449, "LAK": 0.6, "PBEsol+SOC": 0.48}, {"member": "Al", "note": "The clean boundary has 0.996 fΩ m² in r²SCAN. In r²SCAN and PBEsol and LAK and PBEsol+SOC this cell or the clean one lacks the second, refined self-consistent run, so their difference is less sure. In the transmission's longer slab r²SCAN leaves a force of 0.11 eV/Å on a relaxed atom.", "r²SCAN": 0.799, "PBEsol": 0.643, "LAK": 1.09, "PBEsol+SOC": 0.69}, {"member": "B", "note": "The clean boundary has 0.996 fΩ m² in r²SCAN. In r²SCAN and PBEsol and LAK and PBEsol+SOC this cell or the clean one lacks the second, refined self-consistent run, so their difference is less sure.", "r²SCAN": 0.306, "PBEsol": 0.281, "LAK": 0.26, "PBEsol+SOC": 0.3}, {"member": "C", "note": "The clean boundary has 0.995 fΩ m² in r²SCAN. In r²SCAN and PBEsol and LAK and PBEsol+SOC this cell or the clean one lacks the second, refined self-consistent run, so their difference is less sure. In the transmission's longer slab r²SCAN leaves a force of 0.11 eV/Å on a relaxed atom.", "r²SCAN": 0.604, "PBEsol": 0.552, "LAK": 0.55, "PBEsol+SOC": 0.51}, {"member": "Cl", "note": "The clean boundary has 0.995 fΩ m² in r²SCAN. From its start at the searched site the grains slid by 0.8 Å, and neighbours' distances changed by up to 0.9 Å. So the boundary has changed its form, and the added resistance includes that. In r²SCAN and PBEsol and LAK and PBEsol+SOC this cell or the clean one lacks the second, refined self-consistent run, so their difference is less sure. In the transmission's longer slab r²SCAN leaves a force of 0.12 eV/Å on a relaxed atom.", "r²SCAN": 1.15, "PBEsol": 1.0, "LAK": 1.26, "PBEsol+SOC": 1.01}, {"member": "Cu", "note": "The clean boundary has 0.995 fΩ m² in r²SCAN. The methods differ by more than twofold on what the guest adds, so its size is unsettled. In r²SCAN and PBEsol and LAK and PBEsol+SOC this cell or the clean one lacks the second, refined self-consistent run, so their difference is less sure. In the transmission's longer slab r²SCAN leaves a force of 0.12 eV/Å on a relaxed atom.", "r²SCAN": 0.23, "PBEsol": 0.182, "LAK": 0.44, "PBEsol+SOC": 0.15}, {"member": "F", "note": "The clean boundary has 0.995 fΩ m² in r²SCAN. From its start at the searched site the grains slid by 1.4 Å, and neighbours' distances changed by up to 1.1 Å. So the boundary has changed its form, and the added resistance includes that. In r²SCAN and PBEsol and LAK and PBEsol+SOC this cell or the clean one lacks the second, refined self-consistent run, so their difference is less sure. In the transmission's longer slab r²SCAN leaves a force of 0.11 eV/Å on a relaxed atom.", "r²SCAN": 1.35, "PBEsol": 1.13, "LAK": 1.71, "PBEsol+SOC": 1.17}, {"member": "H", "note": "The clean boundary has 0.995 fΩ m² in r²SCAN. In r²SCAN and PBEsol and LAK and PBEsol+SOC this cell or the clean one lacks the second, refined self-consistent run, so their difference is less sure.", "r²SCAN": 0.058, "PBEsol": 0.053, "LAK": 0.03, "PBEsol+SOC": 0.01}, {"member": "Mg", "note": "The clean boundary has 0.996 fΩ m² in r²SCAN. The methods differ by more than twofold on what the guest adds, so its size is unsettled. In r²SCAN and PBEsol and LAK and PBEsol+SOC this cell or the clean one lacks the second, refined self-consistent run, so their difference is less sure. In the transmission's longer slab r²SCAN leaves a force of 0.10 eV/Å on a relaxed atom.", "r²SCAN": 0.629, "PBEsol": 0.533, "LAK": 0.9, "PBEsol+SOC": 0.48}, {"member": "Mo", "note": "The clean boundary has 0.995 fΩ m² in r²SCAN. The methods differ by more than twofold on what the guest adds, so its size is unsettled. In r²SCAN and PBEsol and LAK and PBEsol+SOC this cell or the clean one lacks the second, refined self-consistent run, so their difference is less sure. In the transmission's longer slab r²SCAN leaves a force of 0.11 eV/Å on a relaxed atom.", "r²SCAN": 0.029, "PBEsol": 0.024, "LAK": 0.04, "PBEsol+SOC": -0.03}, {"member": "N", "note": "The clean boundary has 0.995 fΩ m² in r²SCAN. In r²SCAN and PBEsol and LAK and PBEsol+SOC this cell or the clean one lacks the second, refined self-consistent run, so their difference is less sure.", "r²SCAN": 0.413, "PBEsol": 0.407, "LAK": 0.28, "PBEsol+SOC": 0.45}, {"member": "O", "note": "The clean boundary has 0.995 fΩ m² in r²SCAN. In r²SCAN and PBEsol and LAK and PBEsol+SOC this cell or the clean one lacks the second, refined self-consistent run, so their difference is less sure.", "r²SCAN": 0.631, "PBEsol": 0.603, "LAK": 0.6, "PBEsol+SOC": 0.65}, {"member": "P", "note": "The clean boundary has 0.996 fΩ m² in r²SCAN. From its start at the searched site the grains slid by 0.9 Å, and neighbours' distances changed by up to 0.4 Å. So the boundary has changed its form, and the added resistance includes that. In r²SCAN and PBEsol and LAK and PBEsol+SOC this cell or the clean one lacks the second, refined self-consistent run, so their difference is less sure. In the transmission's longer slab r²SCAN leaves a force of 0.12 eV/Å on a relaxed atom.", "r²SCAN": 0.938, "PBEsol": 0.849, "LAK": 1.01, "PBEsol+SOC": 0.81}, {"member": "Ru", "note": "The clean boundary has 0.995 fΩ m² in r²SCAN. From its start at the searched site the grains slid by 0.4 Å, and neighbours' distances changed by up to 0.2 Å. So the boundary has changed its form, and the added resistance includes that. The methods differ by more than twofold on what the guest adds, so its size is unsettled. In r²SCAN and PBEsol and LAK and PBEsol+SOC this cell or the clean one lacks the second, refined self-consistent run, so their difference is less sure.", "r²SCAN": 0.276, "PBEsol": 0.17, "LAK": 0.55, "PBEsol+SOC": 0.16}, {"member": "S", "note": "The clean boundary has 0.996 fΩ m² in r²SCAN. From its start at the searched site the grains slid by 1.1 Å, and neighbours' distances changed by up to 0.6 Å. So the boundary has changed its form, and the added resistance includes that. In r²SCAN and PBEsol and LAK and PBEsol+SOC this cell or the clean one lacks the second, refined self-consistent run, so their difference is less sure. In the transmission's longer slab r²SCAN leaves a force of 0.11 eV/Å on a relaxed atom.", "r²SCAN": 1.38, "PBEsol": 1.14, "LAK": 1.58, "PBEsol+SOC": 1.21}, {"member": "Si", "note": "The clean boundary has 0.996 fΩ m² in r²SCAN. From its start at the searched site the grains slid by 0.8 Å, and neighbours' distances changed by up to 0.5 Å. So the boundary has changed its form, and the added resistance includes that. In r²SCAN and PBEsol and LAK and PBEsol+SOC this cell or the clean one lacks the second, refined self-consistent run, so their difference is less sure. In the transmission's longer slab r²SCAN leaves a force of 0.12 eV/Å on a relaxed atom.", "r²SCAN": 1.05, "PBEsol": 0.918, "LAK": 1.12, "PBEsol+SOC": 0.96}, {"member": "Sn", "note": "The clean boundary has 0.996 fΩ m² in r²SCAN. In r²SCAN and PBEsol and LAK and PBEsol+SOC this cell or the clean one lacks the second, refined self-consistent run, so their difference is less sure. In the transmission's longer slab r²SCAN leaves a force of 0.12 eV/Å on a relaxed atom.", "r²SCAN": 1.22, "PBEsol": 1.12, "LAK": 1.23, "PBEsol+SOC": 1.15}, {"member": "Ta", "note": "The clean boundary has 0.996 fΩ m² in r²SCAN. In r²SCAN the guest hardly binds to this boundary, if at all, so it wouldn't gather there. Its site lies 0.0 Å from the plane. In r²SCAN and PBEsol and LAK and PBEsol+SOC this cell or the clean one lacks the second, refined self-consistent run, so their difference is less sure. In the transmission's longer slab r²SCAN leaves a force of 0.13 eV/Å on a relaxed atom.", "r²SCAN": 0.247, "PBEsol": 0.228, "LAK": 0.34, "PBEsol+SOC": 0.3}, {"member": "Ti", "note": "The clean boundary has 0.995 fΩ m² in r²SCAN. In r²SCAN the guest hardly binds to this boundary, if at all, so it wouldn't gather there. Its site lies 0.0 Å from the plane. From its start at the searched site the grains slid by 0.5 Å, and neighbours' distances changed by up to 0.4 Å. So the boundary has changed its form, and the added resistance includes that. The methods differ by more than twofold on what the guest adds, so its size is unsettled. In r²SCAN and PBEsol and LAK and PBEsol+SOC this cell or the clean one lacks the second, refined self-consistent run, so their difference is less sure. In the transmission's longer slab r²SCAN leaves a force of 0.10 eV/Å on a relaxed atom.", "r²SCAN": 0.159, "PBEsol": 0.12, "LAK": 0.37, "PBEsol+SOC": 0.14}, {"member": "Zn", "note": "The clean boundary has 0.995 fΩ m² in r²SCAN. In r²SCAN and PBEsol and LAK and PBEsol+SOC this cell or the clean one lacks the second, refined self-consistent run, so their difference is less sure. In the transmission's longer slab r²SCAN leaves a force of 0.10 eV/Å on a relaxed atom.", "r²SCAN": 0.659, "PBEsol": 0.572, "LAK": 0.86, "PBEsol+SOC": 0.54}], "agreement": {"margin": 0.03, "all methods": {"on_each_member's_sign": {"agree": 18, "disagree": 0, "too_close_to_tell": 2}, "on_each_pair's_order": {"agree": 156, "disagree": 16, "too_close_to_tell": 18}}, "PBEsol against r²SCAN": {"on_each_member's_sign": {"agree": 19, "disagree": 0, "too_close_to_tell": 1}, "on_each_pair's_order": {"agree": 176, "disagree": 0, "too_close_to_tell": 14}, "mean_difference": -0.0821, "mean_absolute_difference_as_percent_of_the_mean_size": 13.0, "mean_absolute_difference_in_changes_between_members_as_percent_of_their_mean_size": 15.5}, "LAK against r²SCAN": {"on_each_member's_sign": {"agree": 18, "disagree": 0, "too_close_to_tell": 2}, "on_each_pair's_order": {"agree": 165, "disagree": 9, "too_close_to_tell": 16}, "mean_difference": 0.11, "mean_absolute_difference_as_percent_of_the_mean_size": 22.1, "mean_absolute_difference_in_changes_between_members_as_percent_of_their_mean_size": 32.0}, "PBEsol+SOC against r²SCAN": {"on_each_member's_sign": {"agree": 18, "disagree": 0, "too_close_to_tell": 2}, "on_each_pair's_order": {"agree": 170, "disagree": 0, "too_close_to_tell": 20}, "mean_difference": -0.0738, "mean_absolute_difference_as_percent_of_the_mean_size": 13.4, "mean_absolute_difference_in_changes_between_members_as_percent_of_their_mean_size": 16.0}}}]}